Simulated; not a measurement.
{"formula": "Cs3YTh2S6", "space_group": "C2/m", "property": "orbital make-up of the electronic states", "method": {"name": "r²SCAN+rVV10, with Löwdin's projections of the states", "program": "our DFT code", "known_error": "In our tests on 61 crystals, our DFT code and VASP agreed within 0.05 eV on a centre and 1 point on a share nine times in ten, but another choice of orbitals often changes a share by 10 to 60% of itself, and typically moves a centre by 0.1 eV, or by 0.3 for an early metal's d and 0.7 for a metal's p."}, "notes": ["Our DFT code projects the states on free atoms' orbitals, made orthogonal by Löwdin's method, and our own script averages over energy, so counts and shares are approximate.", "A shell's centre is the mean energy of the middle 80% of its filled states, over all its element's atoms, and its marks are the means around their 10% and 90% points. Its count includes its share of the bonds, so a formally empty shell has one too.", "Energies are from the Fermi level, and states are counted down to −12 eV, or −17 for Cs 5p, Y 4d, Th 6d and S 3p. A shell may have gaps between its marks, so its centre is a mean and needn't be a level. Weight in a distant band can pull a mark far out, and the centre too.", "Densities of states are of both spins, and are converged to about 5%, except beside narrow peaks and in dips. Those at the Fermi level are averaged over about 0.1 eV, so beside a steep edge they take in its tail.", "The empty d shell of Cs isn't projected on, though those of Ca, Sr and Ba are. So the other atoms' figures take in part of that weight, and can read up to about a fifth higher than they would beside one of those three.", "The rest of the states lies in shells that aren't named, such as most elements' outer s, or in no orbital, as between the atoms. Most metals' empty p shells aren't projected on, so their neighbours' counts and shares take in part of that weight.", "The d shells of Y and Th are wide enough to take in part of the neighbours' states, so their weight in the filled states and at the Fermi level can be too high.", "The f shell of Th is empty in the free atom, so its count is mixed in from other states, and its weight in the filled states and at the Fermi level depends much on the projection.", "These states are calculated without spin–orbit coupling, which would split Cs 5p, Th 5f and Th 6d."], "structure": {"cell": {"a": 7.117, "b": 12.329, "c": 8.42, "beta": 106.35}, "sites": [["Cs", "2a", 0, 0, 0], ["Cs", "4g", 0, 0.3328, 0], ["Y", "2d", 0, 0.5, 0.5], ["Th", "4h", 0, 0.1666, 0.5], ["S", "4i", 0.234, 0, 0.6897], ["S", "8j", 0.2274, 0.3354, 0.6893]], "relaxed_in": "r²SCAN+rVV10", "starting_structure": "a calculated one from the Alexandria database"}, "values": {"filled_shells": {"Cs 5p": {"electrons_per_atom": 5.9, "centre_eV": -10.52, "lower_mark_eV": -11.1, "upper_mark_eV": -10.1}, "Y 4d": {"electrons_per_atom": 1.9, "centre_eV": null, "lower_mark_eV": null, "upper_mark_eV": -0.2}, "Th 6d": {"electrons_per_atom": 2.5, "centre_eV": null, "lower_mark_eV": null, "upper_mark_eV": -0.2}, "Th 5f": {"electrons_per_atom": 0.5, "centre_eV": -3.7, "lower_mark_eV": -4.9, "upper_mark_eV": -1.2}, "S 3p": {"electrons_per_atom": 4.8, "centre_eV": -4.36, "lower_mark_eV": -5.4, "upper_mark_eV": -3.6}}, "states_at_the_fermi_level_per_eV_per_atom": 0.51, "mean_states_per_eV_per_atom_in_ranges_from_the_fermi_level": {"−1.5 to 0 eV": 0.11, "−0.3 to 0 eV": 0.39, "0 to 0.3 eV": 0.69, "0 to 1.5 eV": 1.19}, "shares_at_the_fermi_level_percent": {"Th 6d": 43, "Y 4d": 18, "Th 5f": 13, "S 3p": 9, "the rest": 17}, "states_at_the_fermi_level_per_eV_per_atom_of_its_element": {"Y 4d": 1.08, "Th 6d": 1.32, "Th 5f": 0.41, "S 3p": 0.09}}, "ground_state": {"method": "r²SCAN+rVV10", "program": "our DFT code", "energy_above_hull_meV_per_atom": 42, "magnetic_order": "none"}, "notes_on_the_results": {"notes": ["Part of Y 4d lies far down, among the s bands, which pull its lower mark down to −12.2 eV, and can pull its centre too, which comes out at −4.58 eV, so neither is given as a value.", "Part of Th 6d lies far down, among the s bands, which pull its lower mark down to −13.2 eV, and can pull its centre too, which comes out at −5.00 eV, so neither is given as a value.", "Within 1.5 eV of the Fermi level the density of states, per eV and atom and averaged over about 0.1 eV, is highest (2.58) at the upper end of that range. Unaveraged, it is under 0.002, as in a gap or a very light band, from about −3.38 to −0.63 eV."]}, "run_times": {"this_property": ["Our DFT code, r²SCAN+rVV10 single point with density of states (12 atoms, 180 k-points, 968-point k-mesh for the density of states): 96 s on 16 vCPUs (Intel Xeon)."]}}